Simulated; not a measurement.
{"guest": "N", "face": "TaSi₂(10-12)", "about": "N in place of Si, from the face inwards. That bears on whether it gathers at the face of a growing film of TaSi2, or is buried in it. The face was cut from the crystal with a = 4.80, c = 6.59 Å, with Si outermost.", "method": "Plane-wave PAW DFT in VASP 6.6.1, with its usual datasets at 450 eV. rev-vdW-DF2 made the structures, from the proposals of the learned potential PET-MAD. RPBE, BEEF-vdW and r²SCAN+rVV10 are single points on those, with all lengths scaled to each one's own lattice. The face is an ideal one, in a small cell with no other defect, and energies are electronic unless they say otherwise. The slab is Ta24Si52, 10.2 Å thick with its lowest 24 atoms held, in a cell of 1.02 nm² by 23.9 Å. Its k-mesh is 2×2 shifted for structures and 4×3 shifted for energies, which are extrapolated from a Gaussian smearing of 0.2 eV, and have a dipole correction. The slab's runs have no spin, and each state was tested for a magnet from one start in rev-vdW-DF2. As the clean slab relaxed, an atom moved by 0.37 Å from the ideal cut. Against rev-vdW-DF2's, lengths are +0.6% in RPBE, +0.0% in BEEF-vdW, -0.5% in r²SCAN+rVV10. The guest is counted from NH3 less 3/2 H2, in the gas, and the atom that it replaces from solid Si, which needn't be in equilibrium with this compound.", "search": "One Si atom was replaced in each of 4 of its planes. At each site, PET-MAD relaxed 32 starts up to 1.5 Å off the site, and DFT the lowest one or two that stayed within 2.4 Å of it and left the other atoms on theirs. Any structure in which whole planes of the film had slid was set aside, even if lower, since these values are for the unfaulted film. The guest may be lower between the atoms, on top of the face, or where a neighbour has filled the site, none of which is sought here, and nor is any barrier.", "known_errors": ["Our check against measurements, mostly quoted ones, had only lone atoms in pure metals, with no halogen and only two on a lattice site. It added the interstitials' zero-point energies. For the deepest H's energy against the enthalpy of solution in the bulk, in 14 cases (H), rev-vdW-DF2 was off by a mean 0.11 eV (24% of their mean size), and by 21% in the changes between them, which met our mark. The first figure is 42% in RPBE, 52% in BEEF-vdW and 23% in r²SCAN+rVV10. For the face's state against the deepest, beside the enthalpy of segregation, in 15 cases (C, S, Si and H), rev-vdW-DF2 was off by a mean 0.29 eV (23% of their mean size), and by 56% in the changes between them, which missed our mark. The first figure is 25% in RPBE, 25% in BEEF-vdW and 30% in r²SCAN+rVV10. Those on a lattice site were off by 0.70 eV (50%) and 0.75 eV (79%), against measurements that we had marked beforehand as weak.", "In random samples, the differences between a case's states and tops moved by a mean 0.01 eV (1% of their mean size) and at most 0.10 eV, in 174 cases, with two more k-points each way in rev-vdW-DF2. Lone atoms' formation energies then moved by a mean 0.01 eV (1% of their mean size) and at most 0.14 eV, in 171 cases. The Bader charges' grid wasn't tested.", "Our DFT code, a second code with its own datasets, differed on the energies between states and tops by a mean 0.02 eV (1% of their mean size) and at most 0.14 eV, in 122 cases, and in r²SCAN+rVV10 by a mean 0.02 eV (1% of their mean size) and at most 0.15 eV, in 122 cases. It didn't repeat the formation energies.", "On lattice sites, a larger slab moved those differences in rev-vdW-DF2 by a mean 0.11 eV (13% of their mean size) and at most 0.53 eV, in 18 cases, and the formation energies by a mean 0.09 eV (5% of their mean size) and at most 0.59 eV, in 20 cases.", "Between the atoms, a larger slab moved those differences in rev-vdW-DF2 by a mean 0.08 eV (4% of their mean size) and at most 0.37 eV, in 9 cases, and the formation energies by a mean 0.05 eV (4% of their mean size) and at most 0.20 eV, in 9 cases.", "With three times the starts, on the same potential, 1 of 119 states and 1 of 15 tops were new or over 0.05 eV lower."], "sites": [{"site_under_the_outermost_atoms_Å": 0.0, "the_guest_lies": "beside or over the vacancy, rather than in it", "formation_energy_eV": {"rev-vdW-DF2": 1.2, "RPBE": 1.45, "BEEF-vdW": 1.23, "r²SCAN+rVV10": 1.39, "range": "0.25 eV, 19% of their mean size", "signs": "agree"}, "energy_over_that_at_4.2_Å_eV": {"rev-vdW-DF2": -1.71, "RPBE": -1.91, "BEEF-vdW": -1.98, "r²SCAN+rVV10": -1.79, "range": "0.27 eV, 15% of their mean size", "signs": "agree"}, "in_rev-vdW-DF2": {"move_off_the_site_Å": 1.62, "height_over_the_clean_face's_outermost_atoms_Å": 0.29, "nearest_neighbours_Å": {"Ta": [1.92, 1.93]}, "bader_charge_e": -1.17, "largest_move_of_a_film_atom_Å": 0.21, "it_and_its_neighbours_Å": "N 0.00 0.00 0.29; Ta -0.26 -1.35 -1.04; Ta 0.92 1.38 -0.68"}}, {"site_under_the_outermost_atoms_Å": 0.4, "the_guest_lies": "beside or over the vacancy, rather than in it", "formation_energy_eV": {"rev-vdW-DF2": 0.93, "RPBE": 1.21, "BEEF-vdW": 0.99, "r²SCAN+rVV10": 1.09, "range": "0.28 eV, 27% of their mean size", "signs": "agree"}, "energy_over_that_at_4.2_Å_eV": {"rev-vdW-DF2": -1.98, "RPBE": -2.16, "BEEF-vdW": -2.22, "r²SCAN+rVV10": -2.08, "range": "0.24 eV, 11% of their mean size", "signs": "agree"}, "in_rev-vdW-DF2": {"move_off_the_site_Å": 1.55, "height_over_the_clean_face's_outermost_atoms_Å": -0.19, "nearest_neighbours_Å": {"Ta": [1.93, 1.93]}, "bader_charge_e": -1.16, "largest_move_of_a_film_atom_Å": 0.2, "it_and_its_neighbours_Å": "N 0.00 0.00 -0.19; Ta -0.96 1.38 -1.13; Ta 0.17 -1.47 -1.42"}}, {"site_under_the_outermost_atoms_Å": 1.9, "the_guest_lies": "beside or over the vacancy, rather than in it", "formation_energy_eV": {"rev-vdW-DF2": 1.98, "RPBE": 2.48, "BEEF-vdW": 2.26, "r²SCAN+rVV10": 2.21, "range": "0.50 eV, 22% of their mean size", "signs": "agree"}, "energy_over_that_at_4.2_Å_eV": {"rev-vdW-DF2": -0.93, "RPBE": -0.88, "BEEF-vdW": -0.95, "r²SCAN+rVV10": -0.97, "range": "0.09 eV, 10% of their mean size", "signs": "agree"}, "in_rev-vdW-DF2": {"move_off_the_site_Å": 1.28, "height_over_the_clean_face's_outermost_atoms_Å": -0.67, "nearest_neighbours_Å": {"Si": [1.9, 1.92], "Ta": [2.14, 2.19]}, "bader_charge_e": -1.8, "largest_move_of_a_film_atom_Å": 0.14, "it_and_its_neighbours_Å": "N 0.00 0.00 -0.67; Si 0.47 -1.81 -0.31; Si 1.42 1.09 0.03; Ta -0.88 1.95 -0.80; Ta -1.97 -0.79 -1.20"}}, {"site_under_the_outermost_atoms_Å": 4.2, "the_guest_lies": "beside or over the vacancy, rather than in it", "formation_energy_eV": {"rev-vdW-DF2": 2.91, "RPBE": 3.36, "BEEF-vdW": 3.21, "r²SCAN+rVV10": 3.17, "range": "0.45 eV, 14% of their mean size", "signs": "agree"}, "in_rev-vdW-DF2": {"move_off_the_site_Å": 1.24, "height_over_the_clean_face's_outermost_atoms_Å": -3.16, "nearest_neighbours_Å": {"Si": [1.82], "Ta": [1.96, 2.26, 2.34]}, "bader_charge_e": -1.62, "largest_move_of_a_film_atom_Å": 0.21, "it_and_its_neighbours_Å": "N 0.00 0.00 -3.16; Si -0.17 -1.67 -2.45; Ta -0.03 1.02 -1.48; Ta 2.22 -0.38 -3.32; Ta -2.31 -0.36 -3.33"}}], "run_times": ["rev-vdW-DF2 single points on a crystal at several volumes in VASP, 2 runs (2 to 9 atoms): 395 to 716 s each on 16 vCPUs (AMD EPYC).", "RPBE single points on a crystal at several volumes in VASP, 2 runs (2 to 9 atoms): 23 to 119 s each on 16 vCPUs (AMD EPYC).", "BEEF-vdW single points on a crystal at several volumes in VASP, 2 runs (2 to 9 atoms): 395 to 758 s each on 16 vCPUs (AMD EPYC).", "r²SCAN+rVV10 single points on a crystal at several volumes in VASP, 2 runs (2 to 9 atoms): 367 to 454 s each on 16 vCPUs (AMD EPYC).", "a search with the learned potential PET-MAD, 5 runs (76 atoms): 63 to 114 s each on 16 vCPUs (AMD EPYC).", "rev-vdW-DF2 relaxation of a slab in VASP, with the learned potential PET-MAD choosing the steps, 8 runs (76 atoms): 349 to 1,237 s each on 16 vCPUs (AMD EPYC, Intel Xeon).", "rev-vdW-DF2 single point on a slab in VASP, with Bader's charges by critic2, 5 runs (76 atoms): 432 to 694 s each on 16 vCPUs (AMD EPYC, Intel Xeon).", "RPBE, BEEF-vdW and r²SCAN+rVV10 single points on a slab in VASP, 5 runs (76 atoms): 2,111 to 3,450 s each on 16 vCPUs (AMD EPYC, Intel Xeon).", "rev-vdW-DF2 test for spin in VASP, 5 runs (76 atoms): 658 to 1,073 s each on 16 vCPUs (AMD EPYC, Intel Xeon).", "rev-vdW-DF2 relaxation of a molecule, and its single points in four functionals, in VASP, 2 runs (2 to 4 atoms): 132 to 197 s each on 16 vCPUs (AMD EPYC, Intel Xeon)."]}